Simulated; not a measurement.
{"formula": "NaAlO2", "space_group": "R-3m", "property": "phonon spectrum", "method": {"name": "harmonic phonons by finite displacements in r²SCAN", "program": "Our DFT code for the forces and phonopy 4.13 for the interpolation, with our own scripts for the force constants and sums", "known_error": "In our tests of r²SCAN on insulators without moments, the highest optical frequency at Γ, without any longitudinal shift, was typically 1.3% from the measured one (91 crystals) and the entropy at 298 K 1.2% (62), with nine in ten within about 6 and 4%, but one soft polar mode was 30% too low."}, "notes": ["The force constants are from frozen waves at 20 distinct wavevectors, on a superlattice that is at least 16 Å across.", "The LO–TO splitting is from Born charges and ε∞ found by perturbation theory in our DFT code with r²SCAN.", "The optical frequencies at Γ are without the shift of the longitudinal modes.", "The sums over the modes are given whether or not the crystal survives to each temperature, and leave out anharmonicity and thermal expansion.", "An instability between the calculated wavevectors could be missed, as could a weak one to a uniform strain.", "The Debye temperature is that of a Debye spectrum with the same mean frequency, and can lie far from the usual one, which rests on the sound waves.", "The dispersion's lines are in the reciprocal axes of the conventional cell, and run from Γ up to the wave that doubles the primitive cell. A point with * is interpolated, which is least sure for the lowest branches, and can make a real mode imaginary. At ζ = 0 the longitudinal modes have their shift for that direction.", "Wavevectors q are in the reciprocal axes of the conventional cell.", "The remaining notes are on the crystal's structure and ground state.", "The measured crystal that matches it was made under high pressure, and may be only metastable at normal pressure.", "A real form can lie above another if it is made at high pressure or temperature. DFT can also misrank two forms, as r²SCAN puts rutile above anatase, and hcp Co above bcc.", "The gap in r²SCAN is typically 20 to 30% too narrow, by our tests."], "structure": {"cell": {"a": 2.865, "c": 15.842}, "sites": [["Na", "3a", 0, 0, 0], ["Al", "3b", 0, 0, 0.5], ["O", "6c", 0, 0, 0.2298]], "relaxed_in": "r²SCAN", "starting_structure": "a measured one from the Crystallography Open Database"}, "values": {"has_imaginary_modes": false, "highest_frequency_cm-1": 825, "optical_frequencies_at_gamma_cm-1": [208, 208, 344, 420, 420, 445, 445, 639, 682], "highest_longitudinal_frequency_at_gamma_cm-1": 824, "frequencies_at_zone_boundary_cm-1": {"q = (0, 0, 3/2)": [115, 115, 169, 169, 221, 329, 424, 424, 444, 444, 655, 823], "q = (1/2, 0, 1/2)": [197, 265, 314, 333, 342, 394, 444, 462, 506, 590, 636, 645], "q = (0, 1/2, 1)": [202, 252, 273, 333, 370, 385, 420, 461, 510, 606, 641, 641]}, "dispersion_cm-1": {"(ζ, 0, 0)": {"ζ = 0": [0, 0, 0, 208, 213, 344, 420, 420, 445, 639, 682, 777], "ζ = 3/8": [190, 241, 296, 304, 327, 405, 440, 468, 498, 571, 610, 702], "ζ = 3/4": [176, 189, 245, 268, 298, 364, 414, 480, 484, 576, 654, 698], "ζ = 9/8": [136, 153, 192, 208, 224, 321, 422, 446, 455, 549, 665, 773], "ζ = 3/2": [202, 252, 273, 333, 370, 385, 420, 461, 510, 606, 641, 641]}, "(ζ, ζ, 0)": {"ζ = 0": [0, 0, 0, 208, 213, 344, 420, 420, 445, 639, 682, 777], "ζ = 1/6*": [187, 192, 261, 289, 323, 372, 447, 473, 475, 594, 600, 725], "ζ = 1/4": [229, 254, 288, 324, 397, 423, 429, 472, 523, 573, 602, 658], "ζ = 1/3*": [254, 261, 269, 345, 413, 414, 488, 502, 503, 590, 598, 601], "ζ = 1/2": [202, 252, 273, 333, 370, 385, 420, 461, 510, 606, 641, 641]}, "(0, 0, ζ)": {"ζ = 0": [0, 0, 0, 208, 208, 419, 420, 420, 445, 445, 639, 824], "ζ = 3/8*": [36, 36, 70, 205, 205, 409, 418, 418, 447, 447, 641, 825], "ζ = 3/4*": [70, 70, 136, 195, 195, 383, 419, 419, 448, 448, 646, 825], "ζ = 9/8*": [100, 100, 179, 179, 193, 349, 422, 422, 446, 446, 652, 824], "ζ = 3/2": [115, 115, 169, 169, 221, 329, 424, 424, 444, 444, 655, 823]}}, "density_of_states": {"bin_width_cm-1": 50, "percent_of_modes": [0, 0, 1, 6, 10, 12, 10, 5, 15, 11, 5, 8, 9, 5, 2, 1, 0]}, "mean_frequency_cm-1": 415, "mean_frequency_by_element_cm-1": {"Na": 253, "Al": 423, "O": 492}, "debye_temperature_of_the_mean_frequency_K": 796, "widest_gap_cm-1": 0, "zero_point_energy_meV_per_atom": 77.2, "vibrational_free_energy_meV_per_atom": {"50 K": 77, "100 K": 77, "200 K": 72, "298 K": 61, "600 K": -6, "1000 K": -151}, "vibrational_entropy_J_per_K_mol_atoms": {"50 K": 0.2, "100 K": 1.7, "200 K": 7.6, "298 K": 13.8, "600 K": 28.3, "1000 K": 40.3}, "isochoric_heat_capacity_J_per_K_mol_atoms": {"50 K": 0.7, "100 K": 4.5, "200 K": 13.0, "298 K": 17.8, "600 K": 22.8, "1000 K": 24.1}, "isochoric_specific_heat_at_298_K_J_per_g_K": 0.87, "mean_on_site_force_constant_N_per_m": {"Na": 93, "Al": 321, "O": 245}, "rms_displacement_along_one_axis_at_298_K_Å": {"Na": 0.081, "Al": 0.057, "O": 0.062}, "rms_displacement_along_one_axis_at_0_K_Å": {"Na": 0.056, "Al": 0.042, "O": 0.049}, "rms_displacement_by_axis_at_298_K_Å": {"Na": {"c": 0.076, "perpendicular to c": 0.084}, "Al": {"c": 0.061, "perpendicular to c": 0.055}, "O": {"c": 0.064, "perpendicular to c": 0.061}}}, "measured": ["Measured on NaAlO2 (Pna21): heat capacity 17.52 cal/(mol K), or 18.33 J/(K·mol of atoms) (298 K).", "Measured on NaAlO2 (Pna21): heat capacity 73.504 J/(mol K), or 18.376 J/(K·mol of atoms) (298 K).", "Measured on NaAlO2 (Pna21): heat capacity 17.52 cal/(mol K) (298 K).", "Measured on NaAlO2 (Pna21): standard entropy 16.9 cal/(mol K) (298 K).", "Measured on NaAlO2 (Pna21): standard entropy 70.42 J/(mol K).", "Measured on NaAlO2 (Pna21): standard entropy 70.291 J/(mol K) (298 K)."], "ground_state": {"method": "r²SCAN", "program": "our DFT code", "energy_above_hull_meV_per_atom": 29, "magnetic_order": "none"}, "repeats": [{"of": "harmonic phonons", "report": ["VASP repeated the harmonic phonons with r²SCAN, on our DFT code's structure, at all its wavevectors. The Born charges and ε∞ are our DFT code's.", "Stability of the harmonic phonons in r²SCAN: no mode is imaginary at the wavevectors that were calculated, and the interpolation finds none between them, though it can miss a weak instability to a uniform strain.", "At Γ the optical modes are at 211 (×2), 346, 423 (×2), 449 (×2), 639 and 683 cm⁻¹. That is without the field of a longitudinal wave, with which the highest is 825 cm⁻¹. No mode elsewhere is higher.", "On the zone's boundary, where a wave doubles the cell, the lowest mode at each point is 116 cm⁻¹ at q = (0, 0, 3/2), 197 cm⁻¹ at q = (1/2, 0, 1/2) and 203 cm⁻¹ at q = (0, 1/2, 1). The softest has 52% of its kinetic energy on Al and 48% on O, and moves the atoms mostly perpendicular to c. Al moves furthest. Here q is in the reciprocal axes of the conventional cell.", "The spectrum has no gap wider than 6 cm⁻¹.", "The mean frequency is 417 cm⁻¹. By element it is 255 for Na, 424 for Al and 494 for O. At 298 K the root-mean-square displacement along one axis, averaged over all directions, is 0.081 Å for Na, 0.056 Å for Al and 0.062 Å for O.", "The zero-point energy is 77.5 meV per atom, and the vibrational free energy, with it, is 62 meV per atom at 298 K, −6 at 600 K and −149 at 1000 K. At 298 K the entropy is 13.7 and the heat capacity at constant volume 17.8 J/(K·mol of atoms), which is 71% of 3R. These leave out anharmonicity and thermal expansion.", "For this check both codes moved the atoms by about 0.025 Å, and not the first run's 0.003, so our test by energy that the electrons kept their state is looser. VASP's energy at rest isn't tested, since the codes' energies can't be compared.", "VASP repeated the forces on our DFT code's structure."], "run_times": {"this_calculation": ["Our DFT code, r²SCAN single point, 45 runs: from 6 s (4 atoms, 256 k-points) to 34 s (32 atoms, 32 k-points) on 4 vCPUs (AMD EPYC), summing to 13 min.", "Our DFT code, r²SCAN single point, 42 runs (32 atoms, 32 k-points): 5 to 16 s each on 16 vCPUs, summing to 6.1 min.", "phonopy, phonon spectrum and thermal properties from given force constants (4 atoms): 3 s on 4 vCPUs (AMD EPYC)."]}}], "notes_on_the_results": {"notes": ["The zone's boundary is listed only where a wave doubles the cell. The softest mode there has 52% of its kinetic energy on Al and 48% on O, and moves the atoms mostly perpendicular to c. Al moves furthest.", "The spectrum has no gap wider than 6 cm⁻¹.", "The remaining notes are on the crystal's structure and ground state.", "The crystal lies 29 meV per atom above another structure of this formula, one from the Materials Project in space group Pna2_1."]}, "run_times": {"this_property": ["Our DFT code, r²SCAN single point, 46 runs: from 4 s (4 atoms, 256 k-points) to 22 s (32 atoms, 32 k-points) on 4 vCPUs (AMD EPYC), summing to 9.3 min.", "Our DFT code, r²SCAN single point, 42 runs (32 atoms, 32 k-points): 5 to 27 s each on 16 vCPUs, summing to 6.1 min.", "Our DFT code, r²SCAN DFPT permittivity and Born charges with their ground state (4 atoms, 256 k-points, further k-points of its own for the field's response): 7 s on 4 vCPUs (AMD EPYC).", "phonopy, phonon spectrum and thermal properties from given force constants (4 atoms): 2 s on 4 vCPUs (AMD EPYC).", "phonopy, phonon density of states from given force constants (4 atoms): 2 s on 4 vCPUs (AMD EPYC).", "phonopy, phonon dispersion from given force constants (4 atoms): 1 s on 4 vCPUs (AMD EPYC).", "Together these used 2.3 vCPU-hours."]}}